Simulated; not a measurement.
{"formula": "YZrGa", "space_group": "P4/nmm", "property": "electric field gradients and quadrupole couplings", "method": {"name": "r²SCAN", "program": "dft", "known_error": "In our tests on 74 crystals, none a known magnet or with a U, 83 quadrupole couplings lay typically 10% from the measured ones, but small ones can be far off, and in four salts with nearly degenerate d orbitals Fe's Mössbauer splittings were mostly 1.6 to 3 times too large."}, "notes": ["The gradients are for atoms at rest. Vzz is the tensor's principal value of largest size. A coupling is the size of eQVzz/h, for the isotope's tabulated quadrupole moment Q (Stone, IAEA, INDC(NDS)-0833, 2021).", "The gradients are those of the magnetic state, whose order, uneven filling of the orbitals or slight distortion can give a site a gradient or an asymmetry that the structure's symmetry forbids. Where it makes a site's atoms differ, the largest is given. An NQR line leaves out the hyperfine field of that order, which would split it."], "caution": "Some of these results are doubtful; see the notes after them.", "values": {"sites": {"Y": {"Vzz_1e21_V_per_m2": -2.32, "asymmetry": 0.0}, "Zr": {"Vzz_1e21_V_per_m2": -6.78, "asymmetry": 0.0, "isotope": "91Zr", "quadrupole_coupling_size_MHz": 28.9, "highest_NQR_line_MHz": 8.66}, "Ga": {"Vzz_1e21_V_per_m2": -0.93, "asymmetry": 0.0, "Vzz_axis": "along c (towards a neighbouring Y)", "isotope": "69Ga", "quadrupole_coupling_size_MHz": 3.84, "highest_NQR_line_MHz": 1.92}}}, "structure": {"origin_choice": 2, "cell": {"a": 4.247, "c": 7.915}, "sites": [["Y", "2c", 0.25, 0.25, 0.3483], ["Zr", "2a", 0.75, 0.25, 0], ["Ga", "2c", 0.25, 0.25, 0.7422]], "relaxed_in": "r²SCAN", "starting_structure": "a calculated one from the Alexandria database"}, "ground_state": {"method": "r²SCAN", "program": "dft", "energy_above_hull_meV_per_atom": 24, "magnetic_order": "ferromagnetic", "kind_of_order_is_decided_in_this_method": false}, "notes_on_the_results": {"notes": ["By Löwdin's projections, Ga's p orbital along the axis of Vzz holds 0.95 electrons, and the two across it 0.91 each on average. These counts move charge from anions to cations, so they compare only between sites with like neighbours, and to about 0.03 electron. In our tests an imbalance of under 0.2 electron followed the gradient poorly.", "At Y and Zr, a coarser mesh of k-points may change the gradient by up to a quarter, or by 0.04 × 10²¹ V/m² where it is small.", "The remaining notes are on the crystal's structure and ground state.", "Another structure of this formula, one from Alexandria in space group I4/mmm, lies 8 meV per atom below the crystal.", "The magnetic order is undecided, since the lowest states are too close to rank with confidence. DFT often gives a metal weak moments that the real one lacks, so this one's may not be real."]}, "run_times": {"this_property": ["r²SCAN single point with electric field gradients, 2 runs (6 atoms, spin-polarised): 34 s (1,280 k-points) and 48 s (2,744 k-points) on 16 vCPUs (AMD EPYC).", "r²SCAN single point (6 atoms, 648 k-points, spin-polarised): 33 s on 4 vCPUs (AMD EPYC).", "Together these used 24 vCPU-minutes."]}}